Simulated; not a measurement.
{"formula": "PtAu14In", "space_group": "Amm2", "property": "relaxed structure and formation energy", "method": {"name": "r²SCAN", "program": "dft", "known_error": "On alloys and other crystals with few anions or none in our tests, it missed measured formation enthalpies by 0.05 eV per atom and volumes by 1.5% on average. Its competing phases and elements may have used any of our builds. Put on one zero, their energies agreed within 0.13 meV per atom in nine of ten, but about one magnetic run in fifty ended in another state."}, "notes": ["A learned potential took the relaxation's first steps, and DFT finished it. No distortion of lower symmetry was looked for, except any that an order of spins or orbitals brings, so the crystal may be unstable against one.", "The values with spin–orbit coupling rest on a further run, with no atom moved. All the others leave it out.", "The hull is built from a list of measured and predicted phases of these elements, in the same method. Most of those were relaxed by a learned potential and then loosely by DFT, which in a few left the potential's cell as it was.", "In our tests the cohesive energies of 22 transition metals missed by 0.4 eV per atom on average, and a compound carries its elements' errors in proportion.", "The states at the Fermi level are averaged over about 0.1 eV.", "A label such as Au1 counts that element's sites, in the structure's order.", "The formation energy is relative to fcc Pt, fcc Au and tetragonal In.", "Our list of phases has no other structure of this formula, so none was compared."], "values": {"formation_energy_eV_per_atom": -0.046, "energy_above_hull_meV_per_atom": 32, "cohesive_energy_eV_per_atom": 3.55, "band_gap_eV": 0.0, "states_at_fermi_level_per_eV_per_atom": 0.29, "unenhanced_sommerfeld_coefficient_mJ_per_K2_per_mol_of_atoms": 0.68, "density_g_per_cm3": 18.13, "volume_Å3_per_atom": 17.56, "magnetic_order": "none", "formation_energy_with_spin_orbit_eV_per_atom": -0.044, "band_gap_with_spin_orbit_eV": 0.0, "states_at_fermi_level_with_spin_orbit_per_eV_per_atom": 0.3, "dimensions_of_bonding": 3, "is_polar": true, "nearest_neighbours_Å": {"Au–Au": 2.86, "Pt–In": 2.87}, "neighbours": {"Pt": "2 In at 2.87 Å and 10 Au at 2.90 to 2.95 Å [anticuboctahedron]", "Au1, Au2 and Au6": "12 Au at 2.87 to 2.96 Å [anticuboctahedron]", "Au3": "11 Au at 2.87 to 2.96 Å and 1 Pt at 2.95 Å [cuboctahedron]", "Au4": "11 Au at 2.87 to 2.95 Å and 1 In at 2.98 Å [cuboctahedron]", "Au5": "8 Au at 2.86 to 2.96 Å, 2 In at 2.89 and 2.92 Å and 2 Pt at 2.90 and 2.91 Å [anticuboctahedron]", "Au7": "10 Au at 2.86 to 2.96 Å, 1 Pt at 2.92 Å and 1 In at 2.93 Å [cuboctahedron]", "In": "2 Pt at 2.87 Å and 10 Au at 2.89 to 2.98 Å [anticuboctahedron]"}, "lowest_mixture_of_other_formulas": [{"formula": "Au", "share_of_atoms": 0.875}, {"formula": "PtIn", "space_group": "P6_3/mmc", "share_of_atoms": 0.125, "formation_energy_eV_per_atom": -0.626, "structure_is_from": "OQMD"}], "energy_above_that_mixture_meV_per_atom": 32}, "structure": {"cell": {"a": 9.699, "b": 5.744, "c": 10.085}, "sites": [["Pt", "2a", 0, 0, 0], ["Au", "2b", 0.5, 0, 0.1641], ["Au", "2b", 0.5, 0, 0.6638], ["Au", "4c", 0.2491, 0, 0.8316], ["Au", "4c", 0.2528, 0, 0.3307], ["Au", "4d", 0, 0.2486, 0.2501], ["Au", "4e", 0.5, 0.2502, 0.4145], ["Au", "8f", 0.249, 0.2493, 0.0807], ["In", "2a", 0, 0, 0.4989]], "relaxed_in": "r²SCAN", "before_relaxation": {"source": "a calculated one from the Alexandria database", "space_group": "Amm2", "cell": {"a": 9.597, "b": 5.837, "c": 10.342}, "sites": [["Pt", "2a", 0, 0, 0], ["Au", "2b", 0.5, 0, 0.171], ["Au", "2b", 0.5, 0, 0.6714], ["Au", "4c", 0.2486, 0, 0.8362], ["Au", "4c", 0.2524, 0, 0.335], ["Au", "4d", 0, 0.2483, 0.2504], ["Au", "4e", 0.5, 0.25, 0.4219], ["Au", "8f", 0.2487, 0.2492, 0.0851], ["In", "2a", 0, 0, 0.4995]]}}, "notes_on_the_results": {"notes": ["The relaxed crystal is itself among the listed phases, one from Alexandria.", "No lower state came from starting with parallel spins."]}, "run_times": {"relaxation_and_ground_state": ["The learned potential PET-MAD, first guess at the structure, which DFT may not use (16 atoms): 11 s on 4 vCPUs (AMD EPYC).", "r²SCAN single point, 2 runs (16 atoms): 16 s (32 k-points, spin-polarised) and 16 s (120 k-points, light settings) on 4 vCPUs (AMD EPYC).", "r²SCAN single point, 3 runs (16 atoms): from 19 s (120 k-points, spin-polarised, light settings) to 43 s (768 k-points) on 16 vCPUs (Intel Xeon), summing to 89 s.", "r²SCAN relaxation, 2 runs (16 atoms): 42 s (128 k-points, 7 steps) and 4.7 min (768 k-points, 5 steps) on 16 vCPUs (Intel Xeon).", "r²SCAN single point with band energies (16 atoms, 180 k-points, bands at 148 k-points): 92 s on 16 vCPUs (Intel Xeon).", "r²SCAN single point with density of states (16 atoms, 75 k-points, 600-point k-mesh for the density of states): 46 s on 16 vCPUs (Intel Xeon).", "r²SCAN+SOC single point with density of states (16 atoms, 75 k-points, 600-point k-mesh for the density of states): 4.1 min on 16 vCPUs (Intel Xeon).", "Together these used 3.6 vCPU-hours."]}}